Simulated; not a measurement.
{"property": "hyperfine couplings of a paramagnetic defect, as ESR and ENDOR would see them", "host": "α-quartz SiO₂", "formula": "SiO2", "defect": "Ag on a site of Si", "symbol": "Ag_Si", "charge": 1, "spin_S": "1", "method": "Every coupling is calculated by DFT, and not measured, in the plane-wave PAW program VASP 6.6.1 (a patched build), with the tensors as in Szász, Hornos, Marsman and Gali (Phys. Rev. B 88, 075202). Each is under its method's name: the screened hybrid HSE06; DD-PBE0, an unscreened hybrid with a share of 1/ε∞ = 0.417 of exact exchange (with ε∞ from r²SCAN in our DFT code); the meta-GGA r²SCAN; or the GGA PBEsol. With less exact exchange a trapped carrier tends to spread further. The cell has 144 sites, on r²SCAN's lattice from our DFT code, with the Γ point alone, a cutoff of 400 eV and the PAW files Ag_sv_GW, O and Si_GW. The starting structure and the spin came from an earlier search over sites, shapes and spins, in r²SCAN and HSE06 in our DFT code. HSE06 relaxed it at that spin, aiming at forces under 0.05 eV/Å. Each method was then made self-consistent at that one structure and spin, from HSE06's orbitals. The contact term includes VASP's perturbative term for the core's polarisation at Ag and O, which VASP finds with a GGA's potential in every method. It leaves out the frozen core's polarisation at Si. No zero-field splitting is given, since this method can't give one for spins on heavier atoms or on separate anions. The calculation is scalar-relativistic, with no spin–orbit coupling, and so has no g shift and no orbital term. It has no vibrations either. Nuclear spins, moments and abundances are from EasySpin's table, after Stone (IAEA INDC(NDS)-0658 and 0650).", "lab_check": "For transition-metal guests' own nuclei, the method missed its check against 28 measured couplings: HSE06's median error in a coupling's size was 39%, with 8 within 30%. DD-PBE0's was 39%, r²SCAN's 51% and PBEsol's 48%. Even the 16 d³ and d⁵ ions of V to Fe, which have little orbital moment, were all too small in size in HSE06, by 30 to 57%. The 5 d⁷ and d⁸ ions of Co, Ni and Cu, whose orbital term is left out, were all too large, by 15 to 216%. For nuclei other than transition-metal guests' own, the method passed its check against 73 measured couplings of 45 centres: HSE06's median error in a coupling's size was 7%, with 65 within 30%. DD-PBE0's was 7%, r²SCAN's 10% and PBEsol's 19%. HSE06's median error in 16 measured quadrupole couplings' sizes was 8%, and 58 of 71 centres had the point group of their source's model. Signs weren't checked, and many of the measured values were read from abstracts or from others' tables. Another 8 measured centres have no finished calculation.", "known_error": "In tests in HSE06 on a few centres, the largest coupling of the atom with the most spin changed by up to 7% in a cell twice as large (5 centres, in SiC, AlN, Si₃N₄ and HfO₂), by up to 3% with a higher cutoff and finer grids (9 centres), and by under 1% when relaxed further (10). In the first two of those tests, weaker couplings changed by up to 11% and 6%. All of those were at the Γ point. For five more centres in smaller cells of InGaZnO₄, In₂O₃ and ZnO, three of them at a mean-value point, the higher cutoff and finer grids changed none by over 4%. In narrower gaps the spin reaches further, and the errors are larger: for Se⁺ in Si, in PBEsol, 512 sites on a mesh changed the nearest Si's coupling by about 20%, and a weaker one by over a factor of two. Each PAW file was tested on a few small radicals or free ions, against all-electron X2C in PySCF in the same functional, with the coupling's operator by our own code. Each isotope below has VASP's error in a for the worst test with s-like spin, and for the worst with pure p or d spin, whose a comes from polarisation alone, where there was such a test. Those errors are percentages of the all-electron HSE06 value, and a positive one lies on the side away from zero. With p or d spin, much of r²SCAN's and PBEsol's difference from HSE06 in a is this error in the core's treatment, so b and the atoms' spins compare the functionals more fairly. The field gradients weren't tested in that way. Quadrupole couplings of B, Zn, Ga, Ge and In may be somewhat off. Searching 47 defects again, with three times the random moves, found a state that was over 0.1 eV lower at 5 of their 154 stable charges (3%), all in oxides.", "definitions": "Couplings are for H = S·A·I, with the state's whole spin S, and include the sign of the isotope's magnetic moment. The isotropic part a is the contact term. The axial part b is half of the dipolar principal value of largest size, so an axial tensor has a + 2b along its axis and a − b across it. At g = 2, 28.0 MHz splits a line by 1 mT. Vzz is the electric field gradient's principal value of largest size, and η is |Vxx − Vyy|/|Vzz|. In the methods other than HSE06, b and Vzz are from the principal values whose axes lie nearest to HSE06's. An atom's spin is the net spin, in electrons, of all the space that is nearer to it than to any other atom, so a vacancy's is shared among its neighbours. The parts by angular momentum are those within its PAW sphere, which misses much of a diffuse orbital and can take in some of a neighbour's. Places are in Å from the defect's middle. They and the axes are in the Cartesian frame of the primitive cell below. A small v is a vacancy.", "notes": ["The search met a lower state, at this charge or another, in which the host had rearranged further or another defect had formed. That state wasn't taken as a start.", "Another state, with S = 2, was relaxed too, and in HSE06 lies 0.15 eV above this one.", "In HSE06 the opposed spins add to -0.29, with up to -0.26 on one atom. If that is a further unpaired electron, and not just polarisation, one determinant isn't a pure spin state, and these couplings lack the projection on to one, which can change them by a third or more.", "Spin lies in the d shell of Ag. Except in high-spin d⁵ and octahedral d³, the missing orbital term can change its couplings by up to a factor of three, or even their sign."], "structure_in_HSE06": {"in_words": "One Ag lies 0.79 Å from a 4-fold site of Si, with 4 O at 1.89 to 2.23 Å.", "atoms_as_element_x_y_z_spin": ["Ag 0.00 0.00 0.00 0.03", "O 1.66 0.77 -0.45 0.23", "O -1.49 -1.07 0.45 -0.26", "O -0.37 1.76 1.32 0.91", "O -1.32 1.15 -1.39 0.92"]}, "spin_on_all_atoms_by_element": {"HSE06": {"Ag": 0.03, "O": 1.99, "Si": -0.02}, "DD-PBE0": {"Ag": 0.04, "O": 1.97, "Si": -0.01}, "r²SCAN": {"Ag": 0.06, "O": 1.96, "Si": -0.02}, "PBEsol": {"Ag": 0.13, "O": 1.89, "Si": -0.01}}, "isotopes": {"¹⁰⁷Ag": {"I": "1/2", "γ/2π_MHz/T": -1.731, "natural_abundance_percent": 51.839, "tests_on_radicals": {"with pure d spin": {"all_electron_a_in_HSE06_MHz": 108, "VASP's_error_percent": {"HSE06": 2}}, "with s-like spin": {"all_electron_a_in_HSE06_MHz": -1759, "VASP's_error_percent": {"HSE06": 1, "r²SCAN": 1, "PBEsol": 0}}, "VASP's_error_in_b_in_HSE06_percent": 1}}, "¹⁷O": {"I": "5/2", "γ/2π_MHz/T": -5.774, "Q_barn": -0.0256, "natural_abundance_percent": 0.038, "tests_on_radicals": {"with s-like spin": {"all_electron_a_in_HSE06_MHz": -275, "VASP's_error_percent": {"HSE06": 3, "r²SCAN": 15, "PBEsol": 6}}, "with pure p spin": {"all_electron_a_in_HSE06_MHz": -58.8, "VASP's_error_percent": {"HSE06": 5, "r²SCAN": 69, "PBEsol": 19}}, "VASP's_error_in_b_in_HSE06_percent": 2}}, "²⁹Si": {"I": "1/2", "γ/2π_MHz/T": -8.465, "natural_abundance_percent": 4.6832, "tests_on_radicals": {"with s-like spin": {"all_electron_a_in_HSE06_MHz": -416, "VASP's_error_percent": {"HSE06": 1, "r²SCAN": -5, "PBEsol": 2}}, "with pure p spin": {"all_electron_a_in_HSE06_MHz": -145, "VASP's_error_percent": {"HSE06": 3, "r²SCAN": -15, "PBEsol": 8}}, "VASP's_error_in_b_in_HSE06_percent": -1}}}, "about_the_shells": "No symmetry was imposed on the runs. The approximate point group has those of the crystal's operations that keep the nearby atoms within 0.07 Å (0.2 Å in a flexible network, if its bonds match), and the main spins and their couplings within 15%, in HSE06 or on a mesh if one was run. Spins and tensors are averaged over it, since the supercell and its k-point often have less symmetry than the defect. Where they split like nuclei by more than that, the group found is too low. A shell is the nuclei of one element that lie about as far from the defect's middle and whose principal values match within about 5% of the largest, by symmetry or by chance. Its values are their mean, and its place, neighbours and axis are those of one of them. Only the defect's own atoms, those with the most spin and the most strongly coupled are given, and none that lies nearly as close to the defect's image in the next cell. The values are for one frozen structure, whose spin can be gathered on fewer atoms than ESR finds. A real centre that hops or tunnels between like distortions shows their average, and one on another of the host's sites may differ.", "approximate_point_group": "C1", "shells": [{"nucleus": "¹⁰⁷Ag", "count": 1, "role": "the defect's own", "place_Å": "0.00 0.00 0.00", "from_the_nearest_atom_with_the_most_spin_Å": 2.23, "neighbours": "4 O at 1.89 to 2.23 Å", "spin_on_each_atom": {"HSE06": 0.032, "DD-PBE0": 0.043, "r²SCAN": 0.062, "PBEsol": 0.126}, "spin_in_its_sphere_in_HSE06": {"s": -0.004, "p": -0.002, "d": 0.043}, "isotropic_a_MHz": {"HSE06": 23.6, "DD-PBE0": 17.1, "r²SCAN": 32.1, "PBEsol": 63.9}, "core's_part_of_a_in_HSE06_MHz": 1.0, "axial_b_MHz": {"HSE06": 3.57, "DD-PBE0": 3.28, "r²SCAN": 4.61, "PBEsol": 5.68}, "principal_values_in_HSE06_MHz": [30.8, 23.3, 16.8]}, {"nucleus": "¹⁷O", "count": 1, "role": "the one with the most spin in HSE06", "place_Å": "-1.32 1.15 -1.39", "neighbours": "1 Si at 1.70 Å and 1 Ag at 2.23 Å", "spin_on_each_atom": {"HSE06": 0.924, "DD-PBE0": 0.96, "r²SCAN": 0.875, "PBEsol": 0.601}, "spin_in_its_sphere_in_HSE06": {"s": 0.014, "p": 0.731}, "isotropic_a_MHz": {"HSE06": -29.2, "DD-PBE0": -37.8, "r²SCAN": -53.6}, "core's_part_of_a_in_HSE06_MHz": 57.8, "axial_b_MHz": {"HSE06": -65.9, "DD-PBE0": -68.2, "r²SCAN": -61.6, "PBEsol": -23.4}, "principal_values_in_HSE06_MHz": [-161, 40.3, 33.2], "axis_of_b_in_HSE06": "-0.21 0.59 0.78", "quadrupole_coupling_eQVzz/h_MHz": {"HSE06": -14.2, "DD-PBE0": -15.1, "r²SCAN": -12.7, "PBEsol": -0.25}, "η_in_HSE06": 0.59}, {"nucleus": "¹⁷O", "count": 1, "place_Å": "-0.37 1.76 1.32", "from_the_nearest_atom_with_the_most_spin_Å": 2.94, "neighbours": "1 Si at 1.70 Å and 1 Ag at 2.23 Å", "spin_on_each_atom": {"HSE06": 0.907, "DD-PBE0": 0.945, "r²SCAN": 0.814, "PBEsol": 0.572}, "spin_in_its_sphere_in_HSE06": {"s": 0.012, "p": 0.715}, "isotropic_a_MHz": {"HSE06": -22.1, "DD-PBE0": -27.5, "r²SCAN": -46.7}, "core's_part_of_a_in_HSE06_MHz": 56.5, "axial_b_MHz": {"HSE06": -66.8, "DD-PBE0": -69.0, "r²SCAN": -60.7, "PBEsol": -25.4}, "principal_values_in_HSE06_MHz": [-156, 45.8, 43.7], "axis_of_b_in_HSE06": "0.22 -0.46 0.86", "quadrupole_coupling_eQVzz/h_MHz": {"HSE06": -14.3, "DD-PBE0": -15.2, "r²SCAN": -12.6, "PBEsol": 1.44}, "η_in_HSE06": 0.58}, {"nucleus": "¹⁷O", "count": 1, "place_Å": "-1.49 -1.07 0.45", "from_the_nearest_atom_with_the_most_spin_Å": 2.88, "neighbours": "1 Si at 1.63 Å and 1 Ag at 1.89 Å", "spin_on_each_atom": {"HSE06": -0.255, "DD-PBE0": -0.411, "r²SCAN": -0.089, "PBEsol": 0.125}, "spin_in_its_sphere_in_HSE06": {"s": -0.003, "p": -0.216}, "isotropic_a_MHz": {"HSE06": 4.2, "DD-PBE0": 11.1, "r²SCAN": 3.8, "PBEsol": -4.73}, "core's_part_of_a_in_HSE06_MHz": -17.5, "axial_b_MHz": {"HSE06": 23.7, "DD-PBE0": 34.8, "r²SCAN": 13.7, "PBEsol": 7.72}, "principal_values_in_HSE06_MHz": [51.6, -22.5, -16.4], "axis_of_b_in_HSE06": "0.22 0.96 0.19", "quadrupole_coupling_eQVzz/h_MHz": {"HSE06": -9.1, "DD-PBE0": -10.3, "r²SCAN": -8.18, "PBEsol": -6.3}, "η_in_HSE06": 0.57}, {"nucleus": "¹⁷O", "count": 1, "place_Å": "1.66 0.77 -0.45", "from_the_nearest_atom_with_the_most_spin_Å": 3.15, "neighbours": "1 Si at 1.63 Å and 1 Ag at 1.89 Å", "spin_on_each_atom": {"HSE06": 0.23, "DD-PBE0": 0.365, "r²SCAN": 0.079, "PBEsol": 0.117}, "spin_in_its_sphere_in_HSE06": {"s": 0.003, "p": 0.197}, "isotropic_a_MHz": {"HSE06": -4.41, "DD-PBE0": -11.1, "r²SCAN": -5.38, "PBEsol": -4.74}, "core's_part_of_a_in_HSE06_MHz": 16.0, "axial_b_MHz": {"HSE06": -22.2, "DD-PBE0": -31.6, "r²SCAN": -12.7, "PBEsol": 7.33}, "principal_values_in_HSE06_MHz": [-48.8, 21.0, 14.6], "axis_of_b_in_HSE06": "0.95 -0.27 0.14", "quadrupole_coupling_eQVzz/h_MHz": {"HSE06": -8.9, "DD-PBE0": -9.75, "r²SCAN": -8.34, "PBEsol": -6.49}, "η_in_HSE06": 0.54}, {"nucleus": "²⁹Si", "count": 2, "place_Å": "-2.93 0.95 -1.89", "from_the_nearest_atom_with_the_most_spin_Å": 1.7, "neighbours": "4 O at 1.59 to 1.70 Å", "spin_on_each_atom": {"HSE06": -0.008, "DD-PBE0": -0.007, "r²SCAN": -0.011, "PBEsol": -0.005}, "spin_in_its_sphere_in_HSE06": {"s": -0.004, "p": -0.009}, "isotropic_a_MHz": {"HSE06": 17.2, "DD-PBE0": 17.9, "r²SCAN": 17.3, "PBEsol": 14.2}, "axial_b_MHz": {"HSE06": -0.55, "DD-PBE0": -0.48, "r²SCAN": -0.46, "PBEsol": -0.41}, "principal_values_in_HSE06_MHz": [17.9, 17.5, 16.1], "axis_of_b_in_HSE06": "0.93 0.28 0.25"}, {"nucleus": "¹⁷O", "count": 1, "place_Å": "-2.76 -0.18 -3.00", "from_the_nearest_atom_with_the_most_spin_Å": 2.54, "neighbours": "2 Si at 1.60 to 1.62 Å", "spin_on_each_atom": {"HSE06": 0.072, "DD-PBE0": 0.048, "r²SCAN": 0.097, "PBEsol": 0.08}, "spin_in_its_sphere_in_HSE06": {"s": 0.001, "p": 0.066}, "isotropic_a_MHz": {"HSE06": -1.35, "DD-PBE0": -2.15, "r²SCAN": -3.77, "PBEsol": -0.23}, "core's_part_of_a_in_HSE06_MHz": 5.6, "axial_b_MHz": {"HSE06": -6.84, "DD-PBE0": -4.86, "r²SCAN": -8.72, "PBEsol": -6.26}, "principal_values_in_HSE06_MHz": [-15.0, 5.51, 5.48], "axis_of_b_in_HSE06": "0.83 0.37 0.41", "quadrupole_coupling_eQVzz/h_MHz": {"HSE06": -5.07, "DD-PBE0": -5.38, "r²SCAN": -4.6, "PBEsol": -4.82}, "η_in_HSE06": 0.62}, {"nucleus": "¹⁷O", "count": 1, "place_Å": "1.52 2.30 2.99", "from_the_nearest_atom_with_the_most_spin_Å": 5.35, "neighbours": "2 Si at 1.60 to 1.62 Å", "spin_on_each_atom": {"HSE06": 0.057, "DD-PBE0": 0.038, "r²SCAN": 0.063, "PBEsol": 0.061}, "spin_in_its_sphere_in_HSE06": {"s": 0.001, "p": 0.052}, "isotropic_a_MHz": {"HSE06": -0.85, "DD-PBE0": -1.5, "r²SCAN": -2.31, "PBEsol": 0.01}, "core's_part_of_a_in_HSE06_MHz": 4.41, "axial_b_MHz": {"HSE06": -5.41, "DD-PBE0": -3.89, "r²SCAN": -5.8, "PBEsol": -4.67}, "principal_values_in_HSE06_MHz": [-11.7, 4.62, 4.51], "axis_of_b_in_HSE06": "0.77 0.53 0.36", "quadrupole_coupling_eQVzz/h_MHz": {"HSE06": -5.13, "DD-PBE0": -5.39, "r²SCAN": -4.84, "PBEsol": -4.93}, "η_in_HSE06": 0.53}], "agreement_between_methods": {"about": "Each is against HSE06. The overlap is 1 − Σ|s − s′|/Σ(|s| + |s′|) over all atoms, and is 1 where their spins are the same. The counts and the mean are over the shells above that have a principal value of 5 MHz or more in HSE06, and the mean is of the changes' sizes, in the principal value whose axis lies nearest to that of HSE06's largest.", "DD-PBE0": {"overlap_of_the_atoms'_spins": 0.92, "shells_with_the_same_sign_of_a": "8 of 8", "same_strongest_shell": true, "mean_change_in_the_largest_principal_value_percent": 24}, "r²SCAN": {"overlap_of_the_atoms'_spins": 0.87, "shells_with_the_same_sign_of_a": "8 of 8", "same_strongest_shell": true, "mean_change_in_the_largest_principal_value_percent": 24}, "PBEsol": {"overlap_of_the_atoms'_spins": 0.65, "shells_with_the_same_sign_of_a": "6 of 8", "same_strongest_shell": false, "mean_change_in_the_largest_principal_value_percent": 66}}, "host_crystal": {"space_group": "P3_221", "primitive_cell_Å": ["4.9192 0.0000 0.0000", "-2.4596 4.2602 0.0000", "0.0000 0.0000 5.4160"], "supercell_matrix": [[-2, 1, 0], [-2, -3, 0], [2, 1, 2]], "nearest_image_Å": 13}, "run_times": ["a rough start in PBEsol or PBEsol+U, an HSE06 relaxation, and the couplings in HSE06 and then in the three other methods, in VASP (144 atoms): 49,252 s on 16 vCPUs (AMD EPYC).", "a rough start in PBEsol or PBEsol+U and an HSE06 relaxation of the other state, in VASP (144 atoms): 43,165 s on 16 vCPUs (AMD EPYC)."]}